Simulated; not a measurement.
{"formula": "Ba3Lu2O6", "space_group": "I4/mmm", "property": "phonon spectrum", "method": {"name": "harmonic phonons by finite displacements in r²SCAN", "program": "Our DFT code for the forces and phonopy 4.13 for the interpolation, with our own scripts for the force constants and sums", "known_error": "In our tests of r²SCAN, 11 of 136 crystals with a measured structure had an imaginary mode, and in 7 crystals whose lowest mode was at 20i to 73i cm⁻¹, VASP's lay within 9 cm⁻¹ of it."}, "notes": ["The force constants are from frozen waves at 10 distinct wavevectors, on a superlattice that is at least 12 Å across.", "The LO–TO splitting is from Born charges and ε∞ found by perturbation theory in our DFT code with r²SCAN.", "The optical frequencies at Γ are without the shift of the longitudinal modes.", "The zone's boundary is listed only where a wave doubles the cell.", "The dispersion's lines are in the reciprocal axes of the conventional cell, and run from Γ up to the wave that doubles the primitive cell. At ζ = 0 the longitudinal modes have their shift for that direction.", "A negative frequency is an imaginary one.", "Wavevectors q are in the reciprocal axes of the conventional cell.", "The remaining notes are on the crystal's structure and ground state.", "The gap in r²SCAN is typically 20 to 30% too narrow, by our tests."], "caution": "Some of these results are doubtful; see the notes after them.", "values": {"has_imaginary_modes": true, "most_imaginary_frequency_cm-1": -32, "most_imaginary_at": "q = (1/2, 1/2, 0)", "highest_frequency_cm-1": 670, "optical_frequencies_at_gamma_cm-1": [54, 54, 70, 70, 86, 86, 107, 108, 108, 111, 136, 140, 156, 156, 168, 184, 184, 226, 239, 239, 253, 253, 292, 373, 470, 470, 473, 473, 578, 579], "highest_longitudinal_frequency_at_gamma_cm-1": 648, "frequencies_at_zone_boundary_cm-1": {"q = (1/2, 1/2, 0)": [-32, 17, 56, 58, 71, 74, 84, 96, 104, 109, 110, 121, 133, 135, 138, 140, 165, 195, 197, 213, 220, 243, 252, 262, 267, 376, 421, 486, 489, 519, 520, 662, 670], "q = (1/2, 0, 1/2)": [25, 68, 70, 71, 76, 85, 86, 93, 96, 99, 107, 113, 136, 143, 154, 181, 186, 186, 206, 240, 258, 270, 281, 296, 316, 323, 375, 455, 460, 523, 524, 622, 633], "q = (0, 0, 1)": [34, 34, 36, 36, 62, 71, 71, 74, 82, 82, 113, 113, 131, 154, 156, 156, 156, 167, 184, 184, 227, 239, 239, 253, 253, 378, 378, 470, 470, 473, 473, 578, 648]}, "dispersion_cm-1": {"(ζ, 0, 0)": {"ζ = 0": [0, 0, 0, 54, 54, 70, 83, 86, 86, 107, 108, 111, 126, 136, 140, 156, 163, 168, 184, 184, 226, 239, 253, 253, 292, 352, 373, 470, 470, 473, 569, 578, 579], "ζ = 1/2": [28, 63, 71, 71, 79, 83, 90, 93, 96, 99, 107, 113, 136, 140, 156, 181, 186, 186, 206, 239, 258, 270, 281, 296, 316, 323, 375, 455, 460, 523, 524, 622, 633], "ζ = 1": [34, 34, 36, 36, 62, 71, 71, 74, 82, 82, 113, 113, 131, 154, 156, 156, 156, 167, 184, 184, 227, 239, 239, 253, 253, 378, 378, 470, 470, 473, 473, 578, 648]}, "(ζ, ζ, 0)": {"ζ = 0": [0, 0, 0, 54, 54, 70, 83, 86, 86, 107, 108, 111, 126, 136, 140, 156, 163, 168, 184, 184, 226, 239, 253, 253, 292, 352, 373, 470, 470, 473, 569, 578, 579], "ζ = 1/4": [48, 59, 60, 64, 65, 71, 81, 86, 92, 106, 107, 110, 130, 147, 147, 164, 179, 188, 217, 218, 226, 235, 243, 263, 315, 342, 398, 477, 480, 509, 536, 625, 633], "ζ = 1/2": [-32, 17, 56, 58, 71, 74, 84, 96, 104, 109, 110, 121, 133, 135, 138, 140, 165, 195, 197, 213, 220, 243, 252, 262, 267, 376, 421, 486, 489, 519, 520, 662, 670]}, "(0, 0, ζ)": {"ζ = 0": [0, 0, 0, 54, 54, 70, 70, 86, 86, 108, 108, 111, 136, 136, 156, 156, 158, 168, 184, 184, 226, 239, 239, 253, 253, 373, 383, 470, 470, 473, 473, 578, 648], "ζ = 1/2": [18, 18, 35, 48, 48, 70, 70, 84, 84, 97, 111, 111, 132, 146, 156, 156, 158, 168, 184, 184, 226, 239, 239, 253, 253, 374, 382, 470, 470, 473, 473, 578, 648], "ζ = 1": [34, 34, 36, 36, 62, 71, 71, 74, 82, 82, 113, 113, 131, 154, 156, 156, 156, 167, 184, 184, 227, 239, 239, 253, 253, 378, 378, 470, 470, 473, 473, 578, 648]}}, "density_of_states": {"bin_width_cm-1": 40, "percent_of_modes": [2, 16, 17, 11, 9, 8, 9, 3, 2, 3, 1, 5, 4, 3, 1, 3, 2], "percent_imaginary": 0.1}, "mean_frequency_cm-1": null, "zero_point_energy_meV_per_atom": null, "vibrational_entropy_J_per_K_mol_atoms": null, "isochoric_heat_capacity_J_per_K_mol_atoms": null}, "structure": {"cell": {"a": 4.296, "c": 21.443}, "sites": [["Ba", "2a", 0, 0, 0], ["Ba", "4e", 0, 0, 0.1825], ["Lu", "4e", 0, 0, 0.3982], ["O", "4e", 0, 0, 0.3021], ["O", "8g", 0, 0.5, 0.0838]], "relaxed_in": "r²SCAN", "starting_structure": "a calculated one, made by putting other elements into a structure from the Materials Project or the Crystallography Open Database and relaxing it with the learned potential PET-OMat"}, "ground_state": {"method": "r²SCAN", "program": "our DFT code", "energy_above_hull_meV_per_atom": 16, "magnetic_order": "none"}, "notes_on_the_results": {"notes": ["There are imaginary modes at 2 of the 10 wavevectors that were calculated. The lowest calculated mode is 32i cm⁻¹ at q = (1/2, 1/2, 0). It has 78% of its kinetic energy on O and 18% on Ba, and moves the atoms mostly perpendicular to c. O moves furthest. So the crystal would distort at 0 K, unless zero-point motion prevents it. Heat can make such a structure stable, which harmonic phonons can't show.", "The sums over the modes don't count as values, since they need every mode to be real. With every imaginary mode, which is 0.1% of all, taken as a real one of the same size, the sums over the zone give a mean frequency of 231 cm⁻¹, a zero-point energy of 42.9 meV per atom, and at 298 K an entropy of 31.2 and a heat capacity of 21.8 J/(K·mol of atoms). The lowest gap in the spectrum runs from 421 to 455 cm⁻¹."]}, "run_times": {"this_property": ["Our DFT code, r²SCAN single point (11 atoms, 256 k-points): 19 s on 4 vCPUs (AMD EPYC).", "Our DFT code, r²SCAN single point, 68 runs: from 17 s (11 atoms, 256 k-points) to 88 s (44 atoms, 64 k-points) on 16 vCPUs (AMD EPYC), summing to 58 min.", "Our DFT code, r²SCAN DFPT permittivity and Born charges with their ground state (11 atoms, 100 k-points, further k-points of its own for the field's response): 13 s on 16 vCPUs (AMD EPYC).", "phonopy, phonon spectrum and thermal properties from given force constants (11 atoms): 4 s on 4 vCPUs (AMD EPYC).", "phonopy, phonon density of states from given force constants (11 atoms): 3 s on 4 vCPUs (AMD EPYC).", "phonopy, phonon dispersion from given force constants (11 atoms): 2 s on 4 vCPUs (AMD EPYC).", "Together these used 15 vCPU-hours."]}}